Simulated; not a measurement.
{"material": "amorphous SiO₂/largely crystalline HfO₂ with an oxide layer of Gd, at 3.6×10¹⁴ cations/cm²", "family": "thinner and thicker dipole layers between amorphous silica and largely crystalline hafnia", "design": {"dopant": "Gd", "codopant": null, "share": 50, "cations": 4}, "added_cations_1e14_per_cm2": {"Gd": 3.63}, "method": "Learned potentials made this structure. NEP89 quenched the two films, and PET-MAD relaxed them, and then, with every mass set to 25 u, melted the middle of the stack at 5000 K, held it at 3200 K for 4.5 ps, cooled it to 1400 K in 9 ps and then to 100 K, and relaxed it. r²SCAN in VASP at 420 eV (PAW, Γ point, dipole correction) then relaxed it for up to 12 steps, towards 0.12 eV/Å. Atoms tagged 0 stayed where the potentials put them, and those tagged 2 moved as one body. A threshold shift is the vacuum step of a blank, which is the same stack with a layer of HfO₂, less this stack's. The learned potential is poor for open 4f shells, so it melted Y in place of Gd, and only the DFT relaxation tells the two apart. There Gd is trivalent, with its 4f electrons held in the core, so their levels are left out of the gap. Our DFT code has no PAW file of Eu, Gd or Yb with 4f in the core, so VASP calculated these cells. The undoped ones are our DFT code's. The blank's layer has as many cations as this one. What HSE06 adds to the blank is taken from a blank with eight. No cell was tested for whether bonds still join the silica to the hafnia.", "check_against_measurements": "At this dose the method failed its check. With La, Al and Y, mean shifts from the blank were 0.165 V off, where predicting no shift gives 0.166, though the three came out in the measured order. From the stack with no layer, which wasn't the check's zero, they were 0.05 V off. The measured values were interpolated or scaled from other doses, and the other elements and quantities are unchecked at this one. Measured with Gd alone, in other stacks: about −0.35 V from a cap of unknown dose, though +0.11 V without the gate's silicon overlayer (Caraveo-Frescas et al., Applied Physics Letters, 2012).", "limits": "There is no silicon channel, gate metal or fixed charge, and the layer was put at the interface by hand. The potentials have no explicit long-range electrostatics. PET-MAD's energies favour large dipoles more than r²SCAN's do, so it probably exaggerates differences between layers. The slab's free faces can set its gap. The melt's height is fixed by an assumed volume for each oxide, which the added thickness mostly repeats.", "note": "This is one small glass. Its step scatters from glass to glass by 0.6 to 1.2 V, depending on the layer, so only the mean of many is a prediction. A state's shares are of its weight inside VASP's PAW spheres, and another division would give other shares.", "zero_of_the_shifts": "The blank only adds HfO₂ to HfO₂, which should shift nothing, yet its vacuum step lies 0.21 ± 0.05 V from that of the stack with no layer, for an unknown cause. So the zero of these shifts is unsure by about that much, and those from the blank were mostly more negative than the measured ones.", "threshold_shift_of_all_cells_V": {"mean": -0.266, "standard_error": 0.08, "cells": 127, "mean_from_the_stack_with_no_layer": -0.051}, "r2SCAN": {"vacuum_step_hafnia_less_silica_eV": -1.887, "slab_gap_eV": 4.188, "highest_filled_state_shares": {"O": 0.93, "Si": 0.0, "Hf": 0.0, "Gd": 0.07}, "lowest_empty_state_shares": {"O": 0.15, "Si": 0.0, "Hf": 0.85, "Gd": 0.0}, "threshold_shift_V": 1.562, "largest_force_left_eV_per_angstrom": 0.354, "dopants": {"Gd": {"effective_coordination_number": 4.46, "oxygen_bond_angstrom": 2.239, "share_of_its_oxygens_on_Si": 0.5, "share_of_its_oxygens_on_Hf": 0.61}}, "Si_O_Si_bridges": 42, "oxygens_on_one_Si": 12, "O_O_bonds": 0}, "structure_from_the_learned_potentials": {"cell_angstrom": [10.5, 10.5, 28.0], "elements": "O Si O O O O Si O O O Si O O O Si O O Si O Si O Si O O O Si O Si Si O Si Si O O O O Si O O O O O Si O O O O O Si Si Si Si O O O O O O O O Si O O Si Si Si O O Si O Si O Hf O O O Hf Hf Hf O O O Hf Hf O O O Hf Hf O O Hf O O O O Hf O O Hf Hf Hf O O O O O O Hf O Hf O O O O O Hf O Hf Hf O Hf O Hf O O O O O O Hf O Hf O O O O O Hf Hf O O O O Gd O Gd O O O Gd O Gd O", "tags": "1010111101100101101110101000101111011100001000010010101001000001011011002222222111221221121211111221122211222111212121212121212122112212121112111111111111", "positions_angstrom": [[7.138, 4.986, 11.826], [9.276, 6.598, 8.774], [0.176, 5.402, 15.292], [2.996, 5.014, 5.057], [9.669, 0.031, 11.864], [5.382, 5.878, 15.558], [8.736, 5.356, 11.457], [8.253, 8.536, 12.766], [1.563, 6.036, 6.788], [8.672, 6.451, 10.259], [0.748, 4.036, 14.556], [9.256, 2.443, 7.342], [2.486, 1.594, 8.782], [7.487, 0.496, 13.243], [8.118, 1.306, 7.231], [7.23, 10.15, 10.754], [2.998, 6.674, 12.784], [5.619, 5.34, 8.328], [2.862, 0.577, 11.184], [3.494, 0.662, 9.704], [5.358, 6.963, 11.726], [3.418, 9.474, 7.311], [1.949, 4.322, 13.489], [8.483, 7.932, 8.256], [4.955, 1.085, 12.874], [4.455, 5.193, 5.76], [5.246, 6.572, 5.398], [1.819, 4.564, 6.125], [6.489, 1.728, 12.88], [4.248, 5.209, 7.418], [3.64, 0.224, 12.558], [0.69, 3.806, 10.293], [9.421, 5.778, 12.834], [9.652, 4.196, 10.752], [0.328, 7.123, 8.721], [3.847, 9.134, 12.455], [8.169, 9.989, 12.12], [1.828, 4.902, 10.92], [0.644, 3.569, 8.629], [4.739, 2.2, 7.474], [10.146, 8.079, 6.346], [4.772, 8.794, 6.735], [6.258, 7.163, 15.14], [6.522, 4.073, 7.809], [7.016, 1.912, 6.197], [3.622, 9.763, 8.914], [6.17, 6.789, 7.856], [5.036, 1.086, 9.913], [5.922, 2.996, 6.718], [5.887, 7.631, 6.483], [6.645, 1.035, 10.106], [8.675, 8.676, 6.83], [6.764, 2.914, 13.92], [8.685, 10.321, 6.879], [1.017, 2.449, 11.031], [0.257, 4.085, 6.022], [2.465, 3.141, 6.646], [7.705, 6.51, 14.774], [2.119, 8.528, 7.164], [7.323, 1.287, 8.645], [10.026, 3.853, 7.475], [3.101, 0.407, 6.578], [5.366, 3.873, 5.458], [4.346, 7.645, 12.788], [0.922, 7.451, 7.227], [5.599, 5.383, 11.435], [4.315, 4.584, 12.108], [9.201, 5.213, 7.875], [2.747, 5.108, 12.281], [5.379, 5.171, 9.866], [3.167, 1.871, 7.326], [7.318, 8.254, 5.992], [9.639, 2.337, 21.413], [8.284, 9.341, 22.874], [3.034, 5.837, 22.884], [8.284, 5.836, 22.875], [9.652, 5.836, 21.406], [6.982, 4.084, 22.513], [9.652, 9.338, 21.405], [9.405, 5.8, 19.184], [1.593, 2.177, 19.088], [0.166, 9.051, 15.389], [1.737, 7.586, 22.514], [6.989, 7.587, 22.505], [9.416, 2.427, 19.247], [8.226, 0.601, 20.923], [5.834, 2.339, 22.942], [0.184, 2.396, 17.632], [8.12, 7.617, 18.833], [2.976, 4.079, 20.932], [4.25, 2.342, 15.386], [1.729, 0.589, 22.521], [1.133, 4.304, 17.991], [4.147, 9.425, 19.283], [6.846, 9.212, 18.972], [9.346, 7.59, 17.22], [5.453, 9.39, 17.528], [0.582, 2.337, 22.943], [5.505, 4.085, 21.129], [2.73, 1.322, 15.524], [2.841, 3.88, 18.91], [4.4, 5.837, 21.411], [0.256, 4.084, 21.13], [5.844, 5.842, 22.933], [3.911, 0.296, 17.052], [9.422, 0.678, 17.325], [2.988, 7.589, 20.929], [5.504, 0.591, 21.129], [4.387, 2.338, 21.42], [6.636, 0.495, 17.199], [2.75, 0.517, 18.792], [4.331, 7.596, 17.46], [5.845, 9.336, 22.935], [9.988, 3.198, 13.938], [5.514, 7.589, 21.117], [6.933, 2.368, 18.972], [6.982, 0.59, 22.512], [6.722, 4.146, 17.021], [4.399, 9.339, 21.413], [0.06, 9.443, 17.27], [3.025, 2.34, 22.902], [2.899, 7.688, 18.829], [8.226, 4.078, 20.924], [7.965, 4.062, 18.699], [0.592, 5.84, 22.937], [1.615, 9.324, 18.713], [3.033, 9.34, 22.885], [4.114, 2.222, 19.204], [0.256, 0.591, 21.13], [2.974, 0.601, 20.934], [5.231, 5.666, 17.489], [3.839, 5.796, 19.287], [1.731, 4.084, 22.52], [8.276, 2.339, 22.892], [1.323, 2.883, 15.64], [0.266, 7.588, 21.12], [6.851, 2.141, 11.311], [8.239, 7.589, 20.92], [7.971, 0.607, 18.766], [10.482, 5.814, 17.331], [9.374, 9.337, 19.222], [0.592, 9.334, 22.936], [4.012, 4.119, 17.36], [1.506, 6.965, 17.663], [5.436, 2.337, 17.191], [9.26, 3.937, 17.047], [0.404, 1.436, 12.662], [6.832, 5.997, 18.761], [5.269, 7.918, 14.099], [2.451, 0.593, 13.663], [9.521, 7.58, 14.102], [1.416, 0.732, 17.064], [8.065, 4.284, 14.818], [6.584, 8.186, 16.37]]}, "structure_after_r2SCAN": {"cell_angstrom": [10.5, 10.5, 28.0], "elements": "O Si O O O O Si O O O Si O O O Si O O Si O Si O Si O O O Si O Si Si O Si Si O O O O Si O O O O O Si O O O O O Si Si Si Si O O O O O O O O Si O O Si Si Si O O Si O Si O Hf O O O Hf Hf Hf O O O Hf Hf O O O Hf Hf O O Hf O O O O Hf O O Hf Hf Hf O O O O O O Hf O Hf O O O O O Hf O Hf Hf O Hf O Hf O O O O O O Hf O Hf O O O O O Hf Hf O O O O Gd O Gd O O O Gd O Gd O", "tags": "1010111101100101101110101000101111011100001000010010101001000001011011002222222111221221121211111221122211222111212121212121212122112212121112111111111111", "positions_angstrom": [[7.076, 4.668, 11.735], [9.276, 6.598, 8.774], [-0.023, 4.837, 15.188], [2.996, 5.014, 5.057], [9.506, -0.272, 11.54], [5.099, 5.39, 15.37], [8.647, 5.116, 11.354], [8.159, 8.175, 12.471], [1.563, 6.036, 6.788], [8.665, 6.311, 10.248], [0.648, 3.538, 14.434], [9.256, 2.443, 7.342], [2.486, 1.594, 8.782], [7.399, 0.047, 13.134], [8.118, 1.306, 7.231], [7.033, 9.936, 10.588], [2.958, 6.334, 12.931], [5.619, 5.34, 8.328], [2.809, 0.37, 11.155], [3.464, 0.648, 9.7], [5.37, 6.626, 12.021], [3.418, 9.474, 7.311], [1.929, 3.935, 13.506], [8.483, 7.932, 8.256], [4.875, 0.699, 12.811], [4.455, 5.193, 5.76], [5.246, 6.572, 5.398], [1.819, 4.564, 6.125], [6.41, 1.308, 12.874], [4.248, 5.209, 7.418], [3.559, -0.151, 12.498], [0.635, 3.657, 10.277], [9.275, 5.395, 12.806], [9.566, 3.977, 10.654], [0.328, 7.123, 8.721], [3.81, 8.77, 12.368], [8.039, 9.655, 11.886], [1.715, 4.732, 11.003], [0.644, 3.569, 8.629], [4.739, 2.2, 7.474], [10.146, 8.079, 6.346], [4.772, 8.794, 6.735], [6.037, 6.673, 15.164], [6.522, 4.073, 7.809], [7.016, 1.912, 6.197], [3.622, 9.763, 8.914], [6.17, 6.789, 7.856], [4.984, 1.136, 9.901], [5.922, 2.996, 6.718], [5.887, 7.631, 6.483], [6.587, 0.923, 10.057], [8.675, 8.676, 6.83], [6.636, 2.401, 14.024], [8.685, 10.321, 6.879], [0.977, 2.255, 10.91], [0.257, 4.085, 6.022], [2.465, 3.141, 6.646], [7.464, 6.161, 14.624], [2.119, 8.528, 7.164], [7.323, 1.287, 8.645], [10.026, 3.853, 7.475], [3.101, 0.407, 6.578], [5.366, 3.873, 5.458], [4.27, 7.344, 12.94], [0.922, 7.451, 7.227], [5.532, 5.136, 11.446], [4.232, 4.277, 12.002], [9.201, 5.213, 7.875], [2.69, 4.807, 12.331], [5.352, 5.224, 9.869], [3.167, 1.871, 7.326], [7.318, 8.254, 5.992], [9.278, 1.764, 21.202], [7.923, 8.768, 22.662], [2.672, 5.264, 22.672], [7.922, 5.264, 22.664], [9.29, 5.263, 21.195], [6.621, 3.512, 22.301], [9.29, 8.765, 21.193], [9.057, 5.254, 18.98], [1.29, 1.65, 18.922], [-0.011, 8.667, 15.279], [1.376, 7.014, 22.302], [6.627, 7.015, 22.293], [9.1, 1.886, 19.073], [7.864, 0.028, 20.712], [5.473, 1.766, 22.73], [-0.133, 1.868, 17.491], [7.726, 7.069, 18.568], [2.614, 3.507, 20.721], [3.852, 1.759, 15.146], [1.368, 0.016, 22.309], [0.844, 3.764, 17.832], [3.822, 8.87, 19.096], [6.5, 8.697, 18.878], [9.085, 7.05, 17.016], [5.11, 8.824, 17.435], [0.22, 1.764, 22.732], [5.143, 3.512, 20.917], [2.398, 0.684, 15.409], [2.569, 3.311, 18.697], [4.038, 5.265, 21.2], [-0.106, 3.512, 20.919], [5.482, 5.27, 22.722], [3.592, -0.289, 16.873], [9.115, 0.127, 17.186], [2.627, 7.016, 20.718], [5.142, 0.018, 20.917], [4.026, 1.766, 21.209], [6.331, -0.152, 16.978], [2.442, -0.002, 18.617], [3.981, 7.068, 17.261], [5.484, 8.763, 22.723], [9.936, 2.782, 13.638], [5.153, 7.016, 20.906], [6.638, 1.799, 18.701], [6.621, 0.017, 22.301], [6.416, 3.707, 16.897], [4.037, 8.766, 21.201], [-0.228, 8.912, 17.177], [2.664, 1.767, 22.69], [2.567, 7.13, 18.632], [7.865, 3.505, 20.713], [7.637, 3.528, 18.521], [0.231, 5.268, 22.726], [1.315, 8.777, 18.565], [2.672, 8.767, 22.674], [3.802, 1.648, 18.999], [-0.106, 0.019, 20.918], [2.613, 0.028, 20.723], [4.938, 5.138, 17.327], [3.52, 5.24, 19.081], [1.369, 3.512, 22.308], [7.914, 1.766, 22.681], [1.062, 2.307, 15.487], [-0.095, 7.015, 20.909], [6.845, 1.879, 11.377], [7.878, 7.017, 20.708], [7.631, 0.038, 18.567], [10.182, 5.259, 17.199], [9.028, 8.75, 19.019], [0.23, 8.762, 22.725], [3.752, 3.574, 17.161], [1.191, 6.428, 17.482], [5.244, 1.824, 16.788], [8.964, 3.41, 16.872], [0.366, 1.01, 12.412], [6.481, 5.43, 18.694], [5.083, 7.722, 14.327], [2.291, 0.038, 13.545], [9.292, 7.283, 13.988], [1.086, 0.204, 16.971], [8.062, 3.945, 14.449], [6.4, 7.364, 16.638]]}, "run_times": ["melt and quench of 2 cells with the learned potential PET-MAD, 64 runs (154 atoms): 1,945 to 4,539 s each on 4 vCPUs (AMD EPYC, Intel Xeon).", "r²SCAN relaxation in VASP, 128 runs (154 atoms): 628 to 22,147 s each on 16 vCPUs (AMD EPYC, Intel Xeon).", "HSE06 single point in VASP, 4 runs (154 atoms): 990 to 1,889 s each on 16 vCPUs (AMD EPYC)."]}